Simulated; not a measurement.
{"formula": "Ta2W", "space_group": "P-3m1", "property": "orbital make-up of the electronic states", "method": {"name": "r²SCAN, with Löwdin's projections of the states", "program": "our DFT code", "known_error": "In our tests on 61 crystals, our DFT code and VASP agreed within 0.05 eV on a centre and 1 point on a share nine times in ten, but another choice of orbitals often changes a share by 10 to 60% of itself, and typically moves a centre by 0.1 eV, or by 0.3 for an early metal's d and 0.7 for a metal's p."}, "notes": ["Our DFT code projects the states on free atoms' orbitals, made orthogonal by Löwdin's method, and our own script averages over energy, so counts and shares are approximate.", "A shell's centre is the mean energy of the middle 80% of its filled states, over all its element's atoms, and its marks are the means around their 10% and 90% points. Its count includes its share of the bonds, so a formally empty shell has one too.", "Energies are from the Fermi level, and states are counted down to −17 eV. A shell may have gaps between its marks, so its centre is a mean and needn't be a level. Weight in a distant band can pull a mark far out, and the centre too.", "Densities of states are of both spins, and are converged to about 5%, except beside narrow peaks and in dips. Those at the Fermi level are averaged over about 0.1 eV, so beside a steep edge they take in its tail.", "The rest of the states lies in shells that aren't named, such as most elements' outer s, or in no orbital, as between the atoms. Most metals' empty p shells aren't projected on, so their neighbours' counts and shares take in part of that weight.", "These states are calculated without spin–orbit coupling, which would split Ta 5d and W 5d."], "caution": "The crystal's structure or ground state is in some doubt; see the notes after the results.", "structure": {"cell": {"a": 4.584, "c": 2.838}, "sites": [["Ta", "2d", "1/3", "2/3", 0.3161], ["W", "1a", 0, 0, 0]], "relaxed_in": "r²SCAN", "starting_structure": "a calculated one from the Alexandria database"}, "values": {"filled_shells": {"Ta 5d": {"electrons_per_atom": 4.0, "centre_eV": -2.03, "lower_mark_eV": -4.2, "upper_mark_eV": -0.4}, "W 5d": {"electrons_per_atom": 5.0, "centre_eV": -2.11, "lower_mark_eV": -4.1, "upper_mark_eV": -0.7}}, "states_at_the_fermi_level_per_eV_per_atom": 0.95, "mean_states_per_eV_per_atom_in_ranges_from_the_fermi_level": {"−1.5 to 0 eV": 1.23, "−0.3 to 0 eV": 0.91, "0 to 0.3 eV": 0.87, "0 to 1.5 eV": 0.45}, "shares_at_the_fermi_level_percent": {"Ta 5d": 68, "W 5d": 18, "the rest": 14}, "states_at_the_fermi_level_per_eV_per_atom_of_its_element": {"Ta 5d": 0.97, "W 5d": 0.51}}, "ground_state": {"method": "r²SCAN", "program": "our DFT code", "energy_above_hull_meV_per_atom": 19, "magnetic_order": "none"}, "notes_on_the_results": {"notes": ["Within 1.5 eV of the Fermi level the density of states, per eV and atom and averaged over about 0.1 eV, is highest (1.53) at −0.80 eV. It stays above half of that from −2.23 to +0.23 eV, which reaches beyond those 1.5 eV. Within 1.5 eV of the Fermi level it is lowest (0.30) at +0.80 eV.", "The remaining notes are on the crystal's structure and ground state.", "Another structure of this formula, one from Alexandria in space group I4/mmm, lies 19 meV per atom below the crystal."]}, "run_times": {"this_property": ["Our DFT code, r²SCAN single point with density of states (3 atoms, 972 k-points, 6,647-point k-mesh for the density of states): 27 s on 4 vCPUs (Intel Xeon)."]}}